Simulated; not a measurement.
{"series": "A free film of a compound in the phase polar orthorhombic (Pca2₁) with (110) faces, 8 layers of cations thick, at its crystal's own lattice, with 1 × (H2O taken up) on each face of the cell", "what_changes": "the compound", "about": "These values are gathered from the members' own records, and the series may have further members that aren't given here. A pair of members is compared in the methods that have both. The methods disagree on it if two put it in opposite orders, each by more than any stated margin, and it's otherwise too close to tell if one is within that margin. Signs are counted likewise. A percentage is null where the mean size is within the margin. Agreement between methods doesn't show that they're right.", "quantities": [{"quantity": "the mean surface energy of its two faces, against free H2O at 0 K, in J/m²", "methods_and_checks": ["Single points, in VASP unless another code is named, on r²SCAN+rVV10 structures that the learned potential PET-MAD searched, at 0 K with static nuclei. One-shot HSE06 is HSE06's energy and levels on r²SCAN+rVV10's orbitals, without self-consistency. r²SCAN+rVV10's adsorption energies of water, with no vibrations, against 10 heats measured on oxides' powders: 39% off on average (our mark is 25%), and 10 are too large in size; the changes between them are 59% off (mark 50%), and 26 of 33 go the right way. This missed our marks. r²SCAN+rVV10's adsorption energies of water and ammonia, with no vibrations, against 6 from thermal desorption off single faces of TiO2 and MgO: 24% off on average (our mark is 25%), and 5 are too large in size; the changes between them are 40% off (mark 50%), and 6 of 6 go the right way. This met our marks. r²SCAN+rVV10's surface energies with water, against 7 measured on powders: 62% off on average (our mark is 25%), and 0 are too large in size; the changes between them are 92% off (mark 50%), and 13 of 17 go the right way. This missed our marks. A search with twice the effort, from another seed, found a lower form, by over 0.02 J/m², in 3 of 34 films with an ending or moved ions that keep their phase. The largest gain was 0.09 J/m², or 8% of their mean surface energy. The records give the forms so found, but a film with no such start may have missed as much."], "members": [{"member": "HfO2", "r²SCAN+rVV10": 1.021, "r²SCAN": 0.821, "PBEsol": 0.755, "LDA": 0.819, "one-shot HSE06": 0.73}, {"member": "ZrO2", "r²SCAN+rVV10": 0.939, "r²SCAN": 0.756, "PBEsol": 0.698, "LDA": 0.766, "one-shot HSE06": 0.676}, {"member": "Hf0.5Zr0.5O2", "r²SCAN+rVV10": 0.984, "r²SCAN": 0.791, "PBEsol": 0.73, "LDA": 0.796, "one-shot HSE06": 0.703}], "agreement": {"margin": 0.02, "all methods": {"on_each_member's_sign": {"agree": 3, "disagree": 0}, "on_each_pair's_order": {"agree": 3, "disagree": 0}}, "r²SCAN against r²SCAN+rVV10": {"on_each_member's_sign": {"agree": 3, "disagree": 0}, "on_each_pair's_order": {"agree": 3, "disagree": 0}, "mean_difference": -0.192, "mean_absolute_difference_as_percent_of_the_mean_size": 19.6, "mean_absolute_difference_in_changes_between_members_as_percent_of_their_mean_size": 20.7}, "PBEsol against r²SCAN+rVV10": {"on_each_member's_sign": {"agree": 3, "disagree": 0}, "on_each_pair's_order": {"agree": 3, "disagree": 0}, "mean_difference": -0.254, "mean_absolute_difference_as_percent_of_the_mean_size": 25.8, "mean_absolute_difference_in_changes_between_members_as_percent_of_their_mean_size": 30.5}, "LDA against r²SCAN+rVV10": {"on_each_member's_sign": {"agree": 3, "disagree": 0}, "on_each_pair's_order": {"agree": 3, "disagree": 0}, "mean_difference": -0.188, "mean_absolute_difference_as_percent_of_the_mean_size": 19.1, "mean_absolute_difference_in_changes_between_members_as_percent_of_their_mean_size": 35.4}, "one-shot HSE06 against r²SCAN+rVV10": {"on_each_member's_sign": {"agree": 3, "disagree": 0}, "on_each_pair's_order": {"agree": 3, "disagree": 0}, "mean_difference": -0.278, "mean_absolute_difference_as_percent_of_the_mean_size": 28.4, "mean_absolute_difference_in_changes_between_members_as_percent_of_their_mean_size": 34.1}}}, {"quantity": "the film's energy over the compound's usual crystal, against free H2O at 0 K, in meV per cation", "methods_and_checks": ["Single points, in VASP unless another code is named, on r²SCAN+rVV10 structures that the learned potential PET-MAD searched, at 0 K with static nuclei. One-shot HSE06 is HSE06's energy and levels on r²SCAN+rVV10's orbitals, without self-consistency. r²SCAN+rVV10's adsorption energies of water, with no vibrations, against 10 heats measured on oxides' powders: 39% off on average (our mark is 25%), and 10 are too large in size; the changes between them are 59% off (mark 50%), and 26 of 33 go the right way. This missed our marks. r²SCAN+rVV10's adsorption energies of water and ammonia, with no vibrations, against 6 from thermal desorption off single faces of TiO2 and MgO: 24% off on average (our mark is 25%), and 5 are too large in size; the changes between them are 40% off (mark 50%), and 6 of 6 go the right way. This met our marks. r²SCAN+rVV10's surface energies with water, against 7 measured on powders: 62% off on average (our mark is 25%), and 0 are too large in size; the changes between them are 92% off (mark 50%), and 13 of 17 go the right way. This missed our marks. A search with twice the effort, from another seed, found a lower form, by over 0.02 J/m², in 3 of 34 films with an ending or moved ions that keep their phase. The largest gain was 0.09 J/m², or 8% of their mean surface energy. The records give the forms so found, but a film with no such start may have missed as much."], "members": [{"member": "HfO2", "r²SCAN+rVV10": 335.5, "r²SCAN": 295.5, "PBEsol": 274.9, "LDA": 281.7, "one-shot HSE06": 279.6}, {"member": "ZrO2", "r²SCAN+rVV10": 307.1, "r²SCAN": 269.1, "PBEsol": 254.6, "LDA": 262.2, "one-shot HSE06": 258.4}, {"member": "Hf0.5Zr0.5O2", "r²SCAN+rVV10": 321.8, "r²SCAN": 282.6, "PBEsol": 265.6, "LDA": 272.6, "one-shot HSE06": 268.8}], "agreement": {"margin": 3.0, "all methods": {"on_each_member's_sign": {"agree": 3, "disagree": 0}, "on_each_pair's_order": {"agree": 3, "disagree": 0}}, "r²SCAN against r²SCAN+rVV10": {"on_each_member's_sign": {"agree": 3, "disagree": 0}, "on_each_pair's_order": {"agree": 3, "disagree": 0}, "mean_difference": -39.1, "mean_absolute_difference_as_percent_of_the_mean_size": 12.2, "mean_absolute_difference_in_changes_between_members_as_percent_of_their_mean_size": 7.0}, "PBEsol against r²SCAN+rVV10": {"on_each_member's_sign": {"agree": 3, "disagree": 0}, "on_each_pair's_order": {"agree": 3, "disagree": 0}, "mean_difference": -56.4, "mean_absolute_difference_as_percent_of_the_mean_size": 17.6, "mean_absolute_difference_in_changes_between_members_as_percent_of_their_mean_size": 28.5}, "LDA against r²SCAN+rVV10": {"on_each_member's_sign": {"agree": 3, "disagree": 0}, "on_each_pair's_order": {"agree": 3, "disagree": 0}, "mean_difference": -49.3, "mean_absolute_difference_as_percent_of_the_mean_size": 15.3, "mean_absolute_difference_in_changes_between_members_as_percent_of_their_mean_size": 31.3}, "one-shot HSE06 against r²SCAN+rVV10": {"on_each_member's_sign": {"agree": 3, "disagree": 0}, "on_each_pair's_order": {"agree": 3, "disagree": 0}, "mean_difference": -52.5, "mean_absolute_difference_as_percent_of_the_mean_size": 16.3, "mean_absolute_difference_in_changes_between_members_as_percent_of_their_mean_size": 25.4}}}, {"quantity": "the film's gap, in eV", "methods_and_checks": ["Single points, in VASP unless another code is named, on r²SCAN+rVV10 structures that the learned potential PET-MAD searched, at 0 K with static nuclei. One-shot HSE06 is HSE06's energy and levels on r²SCAN+rVV10's orbitals, without self-consistency. The crystals' ionisation energies in HSE06, one-shot or self-consistent, against 9 from photoemission on oxides and GaN: 7% off on average (our mark is 10%), and 3 are too large in size; the changes between them are 71% off (mark 50%), and 24 of 27 go the right way. This missed our marks. A search with twice the effort, from another seed, found a lower form, by over 0.02 J/m², in 3 of 34 films with an ending or moved ions that keep their phase. The largest gain was 0.09 J/m², or 8% of their mean surface energy. The records give the forms so found, but a film with no such start may have missed as much. With hydrogen on the faces, the levels depend on which of several nearly tied arrangements is lowest. In 33 of our first 94 watered films with several forms, those within 0.1 eV of each other differed by over 0.5 eV in the vacuum's step, and by up to 1.9 eV, or 30% of an ionisation energy. One-shot gaps are wider than self-consistent ones by 10% in TiO2, 32% in CeO2, and within 5% of them in our other compounds that had both."], "members": [{"member": "HfO2", "r²SCAN+rVV10": 4.7, "one-shot HSE06": 5.88}, {"member": "ZrO2", "r²SCAN+rVV10": 4.36, "one-shot HSE06": 5.59}, {"member": "Hf0.5Zr0.5O2", "r²SCAN+rVV10": 4.47, "one-shot HSE06": 5.72}], "agreement": {"margin": 0.05, "one-shot HSE06 against r²SCAN+rVV10": {"on_each_member's_sign": {"agree": 3, "disagree": 0}, "on_each_pair's_order": {"agree": 3, "disagree": 0}, "mean_difference": 1.22, "mean_absolute_difference_as_percent_of_the_mean_size": 27.1, "mean_absolute_difference_in_changes_between_members_as_percent_of_their_mean_size": 20.6}}}, {"quantity": "the crystal's ionisation energy through the film's faces, as their mean, in eV", "methods_and_checks": ["Single points, in VASP unless another code is named, on r²SCAN+rVV10 structures that the learned potential PET-MAD searched, at 0 K with static nuclei. One-shot HSE06 is HSE06's energy and levels on r²SCAN+rVV10's orbitals, without self-consistency. The crystals' ionisation energies in HSE06, one-shot or self-consistent, against 9 from photoemission on oxides and GaN: 7% off on average (our mark is 10%), and 3 are too large in size; the changes between them are 71% off (mark 50%), and 24 of 27 go the right way. This missed our marks. A search with twice the effort, from another seed, found a lower form, by over 0.02 J/m², in 3 of 34 films with an ending or moved ions that keep their phase. The largest gain was 0.09 J/m², or 8% of their mean surface energy. The records give the forms so found, but a film with no such start may have missed as much. With hydrogen on the faces, the levels depend on which of several nearly tied arrangements is lowest. In 33 of our first 94 watered films with several forms, those within 0.1 eV of each other differed by over 0.5 eV in the vacuum's step, and by up to 1.9 eV, or 30% of an ionisation energy. One-shot gaps are wider than self-consistent ones by 10% in TiO2, 32% in CeO2, and within 5% of them in our other compounds that had both."], "members": [{"member": "HfO2", "r²SCAN+rVV10": 6.51, "one-shot HSE06": 7.27}, {"member": "ZrO2", "r²SCAN+rVV10": 6.37, "one-shot HSE06": 7.12}, {"member": "Hf0.5Zr0.5O2", "r²SCAN+rVV10": 6.43, "one-shot HSE06": 7.18}], "agreement": {"margin": 0.05, "one-shot HSE06 against r²SCAN+rVV10": {"on_each_member's_sign": {"agree": 3, "disagree": 0}, "on_each_pair's_order": {"agree": 3, "disagree": 0}, "mean_difference": 0.753, "mean_absolute_difference_as_percent_of_the_mean_size": 11.7, "mean_absolute_difference_in_changes_between_members_as_percent_of_their_mean_size": 7.1}}}, {"quantity": "the energy of the change from the bare film, against free H2O at 0 K, in eV for each (H2O taken up)", "methods_and_checks": ["Single points, in VASP unless another code is named, on r²SCAN+rVV10 structures that the learned potential PET-MAD searched, at 0 K with static nuclei. One-shot HSE06 is HSE06's energy and levels on r²SCAN+rVV10's orbitals, without self-consistency. r²SCAN+rVV10's adsorption energies of water, with no vibrations, against 10 heats measured on oxides' powders: 39% off on average (our mark is 25%), and 10 are too large in size; the changes between them are 59% off (mark 50%), and 26 of 33 go the right way. This missed our marks. r²SCAN+rVV10's adsorption energies of water and ammonia, with no vibrations, against 6 from thermal desorption off single faces of TiO2 and MgO: 24% off on average (our mark is 25%), and 5 are too large in size; the changes between them are 40% off (mark 50%), and 6 of 6 go the right way. This met our marks. r²SCAN+rVV10's surface energies with water, against 7 measured on powders: 62% off on average (our mark is 25%), and 0 are too large in size; the changes between them are 92% off (mark 50%), and 13 of 17 go the right way. This missed our marks. A search with twice the effort, from another seed, found a lower form, by over 0.02 J/m², in 3 of 34 films with an ending or moved ions that keep their phase. The largest gain was 0.09 J/m², or 8% of their mean surface energy. The records give the forms so found, but a film with no such start may have missed as much."], "members": [{"member": "HfO2", "r²SCAN+rVV10": -2.396, "r²SCAN": -2.28, "PBEsol": -2.111, "LDA": -2.4, "one-shot HSE06": -2.146}, {"member": "ZrO2", "r²SCAN+rVV10": -2.194, "r²SCAN": -2.084, "PBEsol": -1.923, "LDA": -2.219, "one-shot HSE06": -1.985}, {"member": "Hf0.5Zr0.5O2", "r²SCAN+rVV10": -2.25, "r²SCAN": -2.139, "PBEsol": -1.977, "LDA": -2.27, "one-shot HSE06": -2.042}], "agreement": {"margin": 0.03, "all methods": {"on_each_member's_sign": {"agree": 3, "disagree": 0}, "on_each_pair's_order": {"agree": 3, "disagree": 0}}, "r²SCAN against r²SCAN+rVV10": {"on_each_member's_sign": {"agree": 3, "disagree": 0}, "on_each_pair's_order": {"agree": 3, "disagree": 0}, "mean_difference": 0.112, "mean_absolute_difference_as_percent_of_the_mean_size": 4.9, "mean_absolute_difference_in_changes_between_members_as_percent_of_their_mean_size": 3.0}, "PBEsol against r²SCAN+rVV10": {"on_each_member's_sign": {"agree": 3, "disagree": 0}, "on_each_pair's_order": {"agree": 3, "disagree": 0}, "mean_difference": 0.276, "mean_absolute_difference_as_percent_of_the_mean_size": 12.1, "mean_absolute_difference_in_changes_between_members_as_percent_of_their_mean_size": 6.9}, "LDA against r²SCAN+rVV10": {"on_each_member's_sign": {"agree": 3, "disagree": 0}, "on_each_pair's_order": {"agree": 3, "disagree": 0}, "mean_difference": -0.0163, "mean_absolute_difference_as_percent_of_the_mean_size": 0.7, "mean_absolute_difference_in_changes_between_members_as_percent_of_their_mean_size": 10.4}, "one-shot HSE06 against r²SCAN+rVV10": {"on_each_member's_sign": {"agree": 3, "disagree": 0}, "on_each_pair's_order": {"agree": 3, "disagree": 0}, "mean_difference": 0.222, "mean_absolute_difference_as_percent_of_the_mean_size": 9.8, "mean_absolute_difference_in_changes_between_members_as_percent_of_their_mean_size": 20.8}}}, {"quantity": "the mean surface stress, in N/m", "methods_and_checks": ["Single points, in VASP unless another code is named, on r²SCAN+rVV10 structures that the learned potential PET-MAD searched, at 0 K with static nuclei. One-shot HSE06 is HSE06's energy and levels on r²SCAN+rVV10's orbitals, without self-consistency. It hasn't been checked against measurements. A search with twice the effort, from another seed, found a lower form, by over 0.02 J/m², in 3 of 34 films with an ending or moved ions that keep their phase. The largest gain was 0.09 J/m², or 8% of their mean surface energy. The records give the forms so found, but a film with no such start may have missed as much."], "members": [{"member": "HfO2", "r²SCAN+rVV10": -0.5}, {"member": "ZrO2", "r²SCAN+rVV10": -0.29}, {"member": "Hf0.5Zr0.5O2", "r²SCAN+rVV10": -0.43}]}, {"quantity": "the polar shift in the film's middle, as a percentage of the crystal's", "methods_and_checks": ["Single points, in VASP unless another code is named, on r²SCAN+rVV10 structures that the learned potential PET-MAD searched, at 0 K with static nuclei. One-shot HSE06 is HSE06's energy and levels on r²SCAN+rVV10's orbitals, without self-consistency. It hasn't been checked against measurements. A search with twice the effort, from another seed, found a lower form, by over 0.02 J/m², in 3 of 34 films with an ending or moved ions that keep their phase. The largest gain was 0.09 J/m², or 8% of their mean surface energy. The records give the forms so found, but a film with no such start may have missed as much. With hydrogen on the faces, the levels depend on which of several nearly tied arrangements is lowest. In 33 of our first 94 watered films with several forms, those within 0.1 eV of each other differed by over 0.5 eV in the vacuum's step, and by up to 1.9 eV, or 30% of an ionisation energy."], "members": [{"member": "HfO2", "r²SCAN+rVV10": 95.0}, {"member": "ZrO2", "r²SCAN+rVV10": 94.0}, {"member": "Hf0.5Zr0.5O2", "r²SCAN+rVV10": 95.0}]}]}